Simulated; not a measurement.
{"formula": "Sc5SeS5", "space_group": "C2/m", "property": "orbital make-up of the electronic states", "method": {"name": "r²SCAN, with Löwdin's projections of the states", "program": "our DFT code", "known_error": "In our tests on 61 crystals, our DFT code and VASP agreed within 0.05 eV on a centre and 1 point on a share nine times in ten, but another choice of orbitals often changes a share by 10 to 60% of itself, and typically moves a centre by 0.1 eV, or by 0.3 for an early metal's d and 0.7 for a metal's p."}, "notes": ["Our DFT code projects the states on free atoms' orbitals, made orthogonal by Löwdin's method, and our own script averages over energy, so counts and shares are approximate.", "A shell's centre is the mean energy of the middle 80% of its filled states, over all its element's atoms, and its marks are the means around their 10% and 90% points. Its count includes its share of the bonds, so a formally empty shell has one too.", "Energies are from the Fermi level, and states are counted down to −17 eV. A shell may have gaps between its marks, so its centre is a mean and needn't be a level. Weight in a distant band can pull a mark far out, and the centre too.", "Densities of states are of both spins, and are converged to about 5%, except beside narrow peaks and in dips. Those at the Fermi level are averaged over about 0.1 eV, so beside a steep edge they take in its tail.", "The rest of the states lies in shells that aren't named, such as most elements' outer s, or in no orbital, as between the atoms. Most metals' empty p shells aren't projected on, so their neighbours' counts and shares take in part of that weight.", "The d shell of Sc is wide enough to take in part of the neighbours' states, so its weight in the filled states and at the Fermi level can be too high.", "These states are calculated without spin–orbit coupling, which would split Se 4p."], "structure": {"cell": {"a": 11.686, "b": 5.246, "c": 7.414, "beta": 108.2}, "sites": [["Sc", "2a", 0, 0, 0], ["Sc", "4i", 0.3315, 0, 0.6529], ["Sc", "4i", 0.3368, 0, 0.1813], ["Se", "2b", 0, 0.5, 0], ["S", "2d", 0, 0.5, 0.5], ["S", "4i", 0.1654, 0, 0.3316], ["S", "4i", 0.1722, 0, 0.8412]], "relaxed_in": "r²SCAN", "starting_structure": "a calculated one from the Alexandria database"}, "values": {"filled_shells": {"Sc 3d": {"electrons_per_atom": 1.8, "centre_eV": null, "lower_mark_eV": null, "upper_mark_eV": -0.3}, "Se 4p": {"electrons_per_atom": 4.7, "centre_eV": -5.36, "lower_mark_eV": -6.6, "upper_mark_eV": -3.9}, "S 3p": {"electrons_per_atom": 4.8, "centre_eV": -4.69, "lower_mark_eV": -6.2, "upper_mark_eV": -3.2}}, "states_at_the_fermi_level_per_eV_per_atom": 0.37, "mean_states_per_eV_per_atom_in_ranges_from_the_fermi_level": {"−1.5 to 0 eV": 0.18, "−0.3 to 0 eV": 0.35, "0 to 0.3 eV": 0.39, "0 to 1.5 eV": 0.83}, "shares_at_the_fermi_level_percent": {"Sc 3d": 86, "S 3p": 6, "Se 4p": 2, "the rest": 6}, "states_at_the_fermi_level_per_eV_per_atom_of_its_element": {"Sc 3d": 0.7, "Se 4p": 0.063, "S 3p": 0.05}}, "ground_state": {"method": "r²SCAN", "program": "our DFT code", "energy_above_hull_meV_per_atom": 42, "magnetic_order": "none"}, "notes_on_the_results": {"notes": ["Part of Sc 3d lies far down, among the s bands, which pull its lower mark down to −10.0 eV, and can pull its centre too, which comes out at −3.85 eV, so neither is given as a value.", "Within 1.5 eV of the Fermi level the density of states, per eV and atom and averaged over about 0.1 eV, is highest (1.61) at the upper end of that range. Unaveraged, it is under 0.002, as in a gap or a very light band, from about −2.53 to −1.38 eV."]}, "run_times": {"this_property": ["Our DFT code, r²SCAN single point with density of states (11 atoms, 320 k-points, 1,960-point k-mesh for the density of states): 40 s on 16 vCPUs (AMD EPYC)."]}}